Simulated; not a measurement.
{"formula": "SiTe2", "space_group": "P2_1/c", "property": "lattice thermal conductivity", "of": {"temperature_K": 300}, "method": {"name": "the phonons' Boltzmann equation with three-phonon, four-phonon and isotope scattering, and wave-like tunnelling between branches, on forces from r²SCAN+rVV10", "program": "The DFT code, phono3py 4.13 and FourPhonon 1.3, with our own scripts for the force constants", "known_error": "In our test of r²SCAN+rVV10 near 300 K on 14 crystals of layers or chains, and none of molecules, it was typically a factor of 1.4 from the measured value, and mostly too high."}, "notes": ["The conductivity is a mean over directions, for the perfect lattice as it is at 0 K, whether or not that survives to this temperature.", "The force constants were fitted to the forces in 118 randomly displaced supercells, with Born charges found by perturbation theory with r²SCAN.", "Across weak bonds the value is the least sure: in three layered crystals, other random supercells moved it by 11 to 24%, and the ratio of the best direction to the worst by up to 37%.", "The strongest bonds set the cubic forces' share, which says little of a loosely held atom.", "The carriers' medians are weighted by the heat that each mode carries, and that of the free path needn't be the product of the other two. These medians follow whichever modes still carry the heat, so more scattering can raise them.", "The carriers' speed along a direction is only its part that way, and the figures that name no direction are of the mean.", "Branches are counted from the lowest at each wavevector.", "The phonons' mesh has 847 wavevectors, and a listed mode's share of the heat is that of all its equivalent wavevectors together. The modes nearest Γ also stand for the longer waves that the mesh misses, so their shares, and those of the lowest frequencies, depend on the mesh.", "Tunnelling between branches is in the conductivity, and is left out of the shares of the heat and of the medians.", "An element's sites are numbered in the order in which the structure lists them.", "Wavevectors q are in the reciprocal axes of the conventional cell.", "The values leave out spin–orbit coupling.", "The remaining notes are on the crystal's structure and ground state.", "Without spin–orbit coupling, a narrow gap in r²SCAN+rVV10 of a compound of Sb, Te, Hg or Tl can be too wide as well as too narrow.", "With spin–orbit coupling a gap in r²SCAN+rVV10 is usually too narrow, so it needn't be nearer the real one than the gap without."], "values": {"conductivity_W_per_m_K": 1.4, "conductivity_by_axis_W_per_m_K": {"a": 0.65, "b": 1.6, "c": 2.0}, "isotopically_pure_conductivity_W_per_m_K": 1.4, "conductivity_in_100_nm_grains_W_per_m_K": 1.1, "conductivity_by_axis_within_one_100_nm_grain_W_per_m_K": {"a": 0.49, "b": 1.3, "c": 1.5}, "frequency_below_which_heat_is_carried_in_100_nm_grains_cm-1": {"50%": 32, "90%": 138}, "percent_of_heat_by_the_lowest_three_branches_in_100_nm_grains": 55, "lattice_thermal_diffusivity_mm2_per_s": 1.2, "isochoric_heat_capacity_MJ_per_m3_K": 1.13, "heat_carriers": {"median_free_path_nm": 18, "median_speed_km_per_s": 1.2, "median_lifetime_ps": 14, "percent_of_heat_capacity_that_carries_half_the_heat": 2.4}, "heat_carriers_along_the_best_direction": {"median_speed_km_per_s": 0.96, "median_lifetime_ps": 14, "percent_of_heat_capacity_that_carries_half_the_heat": 1.4}, "heat_carriers_along_the_worst_direction": {"median_speed_km_per_s": 0.87, "median_lifetime_ps": 17, "percent_of_heat_capacity_that_carries_half_the_heat": 0.58}, "frequency_below_which_heat_is_carried_cm-1": {"50%": 28, "90%": 108}, "percent_of_heat_by_frequency_cm-1": {"0 to 50": 74, "50 to 100": 15, "100 to 150": 4, "150 to 200": 0, "200 to 250": 0, "250 to 300": 0, "300 to 350": 2, "350 to 400": 5}, "percent_of_heat_by_branch": {"1": 26, "2": 18, "3": 20, "4": 5, "5": 3, "6": 2, "7 to 36": 26}, "modes_that_carry_the_most_heat": [{"branch": 3, "at": "q = (0, 0, 1/11)", "equivalent_wavevectors": 2, "frequency_cm-1": 15, "speed_km_per_s": 3.1, "lifetime_ps": 48, "percent_of_heat": 1.5}, {"branch": 3, "at": "q = (1/11, 0, −1/11)", "equivalent_wavevectors": 2, "frequency_cm-1": 14, "speed_km_per_s": 3.0, "lifetime_ps": 48, "percent_of_heat": 1.4}, {"branch": 3, "at": "q = (0, 1/7, 1/11)", "equivalent_wavevectors": 4, "frequency_cm-1": 19, "speed_km_per_s": 2.8, "lifetime_ps": 28, "percent_of_heat": 1.3}, {"branch": 2, "at": "q = (0, 0, 1/11)", "equivalent_wavevectors": 2, "frequency_cm-1": 8, "speed_km_per_s": 1.8, "lifetime_ps": 110, "percent_of_heat": 1.1}, {"branch": 2, "at": "q = (1/11, 1/7, 0)", "equivalent_wavevectors": 4, "frequency_cm-1": 10, "speed_km_per_s": 1.6, "lifetime_ps": 66, "percent_of_heat": 1.1}, {"branch": 3, "at": "q = (1/11, 0, 1/11)", "equivalent_wavevectors": 2, "frequency_cm-1": 16, "speed_km_per_s": 2.8, "lifetime_ps": 45, "percent_of_heat": 0.9}, {"branch": 1, "at": "q = (0, 1/7, 1/11)", "equivalent_wavevectors": 4, "frequency_cm-1": 9, "speed_km_per_s": 1.6, "lifetime_ps": 60, "percent_of_heat": 0.9}, {"branch": 3, "at": "q = (0, 1/7, 0)", "equivalent_wavevectors": 2, "frequency_cm-1": 10, "speed_km_per_s": 2.0, "lifetime_ps": 57, "percent_of_heat": 0.8}], "heat_capacity_weighted_anharmonic_linewidth_percent_of_frequency": 0.96, "cubic_forces_at_classical_thermal_displacements_percent_of_harmonic": 18, "four_phonon_percent_of_heat_carrying_phonons_scattering": 10, "tunnelling_percent_of_conductivity": 4}, "structure": {"cell": {"a": 6.697, "b": 9.222, "c": 6.615, "beta": 98.33}, "sites": [["Si", "4e", 0.1218, 0.1346, 0.1179], ["Te", "4e", 0.2521, 0.6063, 0.5048], ["Te", "4e", 0.2538, 0.132, 0.4941]], "relaxed_in": "r²SCAN+rVV10", "starting_structure": "a guess, made by putting other elements into another crystal's structure, and relaxing or resizing it with learned potentials"}, "ground_state": {"method": "r²SCAN+rVV10", "program": "dft", "energy_above_hull_meV_per_atom": 7, "magnetic_order": "none"}, "notes_on_the_results": {"notes": ["The conductivity would be 12% higher without four-phonon scattering, and 2% lower in the relaxation-time approximation.", "Our own correction for the longest sound waves, which phono3py's mesh samples poorly, gives 7% of the conductivity.", "The grains' walls are taken to scatter every phonon. The conductivity in grains includes 0.06 W/(m K) of tunnelling, which was calculated again with the walls' scattering added to the modes' widths. The values by axis within one grain include tunnelling.", "Tunnelling isn't calculated again for the mean values without four-phonon scattering and with one isotope of each element, but is held at 0.06 W/(m K).", "By the fitted force constants, the lowest optical mode at Γ is 42 cm⁻¹, with 93% of its kinetic energy on Te (61% on Te2 and 33% on Te1); and the lowest mode of the waves that double the cell, at q = (1/2, 0, 0), is 14 cm⁻¹, moving the atoms mostly along c, with 90% of its kinetic energy on Te (46% on Te2 and 43% on Te1) and 10% on Si. Under 40 cm⁻¹ the fit can be off by tens of cm⁻¹, and can hide a weak instability. A mode can be low because its atoms are heavy, so these shares needn't show which atom is held most loosely.", "A separate calculation of its harmonic spectrum, by frozen waves, found no imaginary mode at its own wavevectors.", "The remaining notes are on the crystal's structure and ground state.", "The crystal lies 7 meV per atom above another structure of this formula, one built by analogy with a form of SiS₂, in space group P2_1/c too, whose strongest bonds, judged by their lengths, form a three-dimensional network."]}, "run_times": {"this_property": ["Drawing of randomly displaced supercells: 1 s on 4 vCPUs (AMD EPYC).", "r²SCAN+rVV10 single point, 122 runs: from 6 s (48 atoms, 4 k-points) to 41 s (60 atoms, 12 k-points) on 16 vCPUs, summing to 28 min.", "r²SCAN DFPT permittivity and Born charges with their ground state (12 atoms, 60 k-points, further k-points of its own for the field's response): 96 s on 16 vCPUs (AMD EPYC).", "phono3py and FourPhonon, phonon Boltzmann transport with three-phonon scattering and randomly sampled four-phonon processes, after a fit of force constants to given forces (12 atoms, 847 three-phonon q-points): 4.8 min on 16 vCPUs (Intel Xeon).", "Together these used 9.2 vCPU-hours."]}}